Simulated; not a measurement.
{"formula": "La2FeCuN", "space_group": "P4/mmm", "property": "orbital make-up of the electronic states", "method": {"name": "r²SCAN, with Löwdin's projections of the states", "program": "our DFT code", "known_error": "In our tests on 61 crystals, our DFT code and VASP agreed within 0.05 eV on a centre and 1 point on a share nine times in ten, but another choice of orbitals often changes a share by 10 to 60% of itself, and typically moves a centre by 0.1 eV, or by 0.3 for an early metal's d and 0.7 for a metal's p."}, "notes": ["Our DFT code projects the states on free atoms' orbitals, made orthogonal by Löwdin's method, and our own script averages over energy, so counts and shares are approximate.", "A shell's centre is the mean energy of the middle 80% of its filled states, over all its element's atoms, and its marks are the means around their 10% and 90% points. Its count includes its share of the bonds, so a formally empty shell has one too.", "What a shell has below the lowest energy that is counted, as in the 2s bands of N, O and F, is left out, so its count can be short.", "Energies are from the Fermi level, and states are counted down to −12 eV. A shell may have gaps between its marks, so its centre is a mean and needn't be a level. Weight in a distant band can pull a mark far out, and the centre too.", "Densities of states are of both spins, and are converged to about 5%, except beside narrow peaks and in dips. Those at the Fermi level are averaged over about 0.1 eV, so beside a steep edge they take in its tail.", "The rest of the states lies in shells that aren't named, such as most elements' outer s, or in no orbital, as between the atoms. Most metals' empty p shells aren't projected on, so their neighbours' counts and shares take in part of that weight.", "The d shell of La is wide enough to take in part of the neighbours' states, so its weight in the filled states and at the Fermi level can be too high.", "The f shell of La is empty in the free atom, so its count is mixed in from other states, and its weight in the filled states and at the Fermi level depends much on the projection.", "The remaining notes are on the crystal's structure and ground state.", "r²SCAN can give a metal moments that are too large, or that the real one lacks, and can choose the wrong order.", "r²SCAN puts the magnetic metals Cr, Fe and Co too low in energy beside many of their compounds, so this crystal's energy above the hull may be too high."], "structure": {"cell": {"a": 5.254, "c": 3.655}, "sites": [["La", "2e", 0, 0.5, 0.5], ["Fe", "1a", 0, 0, 0], ["Cu", "1c", 0.5, 0.5, 0], ["N", "1b", 0, 0, 0.5]], "relaxed_in": "r²SCAN", "starting_structure": "a calculated one from the Alexandria database"}, "values": {"filled_shells": {"La 5d": {"electrons_per_atom": 2.2, "centre_eV": -2.07, "lower_mark_eV": -4.4, "upper_mark_eV": -0.3}, "La 4f": {"electrons_per_atom": 0.2, "centre_eV": -1.94, "lower_mark_eV": -4.3, "upper_mark_eV": -0.2}, "Fe 3d": {"electrons_per_atom": 6.5, "centre_eV": -2.67, "lower_mark_eV": -5.2, "upper_mark_eV": -0.9}, "Cu 3d": {"electrons_per_atom": 9.7, "centre_eV": -2.94, "lower_mark_eV": -3.2, "upper_mark_eV": -2.5}, "N 2p": {"electrons_per_atom": 4.1, "centre_eV": -4.35, "lower_mark_eV": -6.3, "upper_mark_eV": -2.2}}, "states_at_the_fermi_level_per_eV_per_atom": 0.68, "mean_states_per_eV_per_atom_in_ranges_from_the_fermi_level": {"−1.5 to 0 eV": 0.53, "−0.3 to 0 eV": 0.63, "0 to 0.3 eV": 0.59, "0 to 1.5 eV": 0.83}, "shares_at_the_fermi_level_percent": {"La 5d": 52, "Fe 3d": 13, "La 4f": 7, "Cu 3d": 4, "N 2p": 2, "the rest": 23}, "states_at_the_fermi_level_per_eV_per_atom_of_its_element": {"La 5d": 0.89, "La 4f": 0.12, "Fe 3d": 0.43, "Cu 3d": 0.12, "N 2p": 0.054}}, "ground_state": {"method": "r²SCAN", "program": "our DFT code", "energy_above_hull_meV_per_atom": 99, "magnetic_order": "antiferromagnetic"}, "notes_on_the_results": {"notes": ["Within 1.5 eV of the Fermi level the density of states, per eV and atom and averaged over about 0.1 eV, is highest (1.48) at +1.40 eV. Within 1.5 eV of the Fermi level it is lowest (0.16) at −1.45 eV."]}, "run_times": {"this_property": ["Our DFT code, r²SCAN single point with density of states (10 atoms, 245 k-points, 1,521-point k-mesh for the density of states, spin-polarised): 23 s on 16 vCPUs (AMD EPYC)."]}}